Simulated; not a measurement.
{"formula": "C8H8N6O3", "space_group": "P-1", "property": "orbital make-up of the electronic states", "method": {"name": "r²SCAN+rVV10, with Löwdin's projections of the states", "program": "our DFT code", "known_error": "In our tests on 61 crystals, our DFT code and VASP agreed within 0.05 eV on a centre and 1 point on a share nine times in ten, but another choice of orbitals often changes a share by 10 to 60% of itself, and typically moves a centre by 0.1 eV, or by 0.3 for an early metal's d and 0.7 for a metal's p."}, "notes": ["Our DFT code projects the states on free atoms' orbitals, made orthogonal by Löwdin's method, and our own script averages over energy, so counts and shares are approximate.", "A shell's centre is the mean energy of the middle 80% of its filled states, over all its element's atoms, and its marks are the means around their 10% and 90% points. Its count includes its share of the bonds, so a formally empty shell has one too.", "What a shell has below the lowest energy that is counted, as in the 2s bands of N, O and F, is left out, so its count can be short.", "Energies are from the valence-band top, and states are counted down to −12 eV. A shell may have gaps between its marks, so its centre is a mean and needn't be a level. Weight in a distant band can pull a mark far out, and the centre too.", "The shares of the highest filled and the lowest empty state are means over any states that are degenerate with them. Those within 0.3 eV can differ, since a flatter band nearby can outweigh that state.", "The rest of the states lies in shells that aren't named, such as most elements' outer s, or in no orbital, as between the atoms.", "The remaining notes are on the crystal's structure and ground state.", "In a crystal of molecules, the gap in r²SCAN+rVV10 was typically 35 to 45% narrower than by G₀W₀ in our tests."], "structure": {"cell": {"a": 5.518, "b": 6.792, "c": 12.614, "alpha": 94.34, "beta": 96.3, "gamma": 100.66}, "sites": [["C", "2i", 0.0061, 0.2958, 0.0942], ["C", "2i", 0.0498, 0.7693, 0.5215], ["C", "2i", 0.118, 0.7826, 0.7109], ["C", "2i", 0.1691, 0.3701, 0.1803], ["C", "2i", 0.2087, 0.8391, 0.6184], ["C", "2i", 0.2474, 0.8297, 0.9053], ["C", "2i", 0.2501, 0.3901, 0.3797], ["C", "2i", 0.4836, 0.967, 0.7511], ["H", "2i", -0.0168, 0.7464, 0.3603], ["H", "2i", 0.0606, 0.3253, 0.0162], ["H", "2i", 0.278, 0.8918, 0.4161], ["H", "2i", 0.2621, 0.9771, 0.95], ["H", "2i", 0.3501, 0.4627, 0.178], ["H", "2i", 0.3904, 0.7551, 0.9423], ["H", "2i", 0.3508, 0.9498, 0.2002], ["H", "2i", 0.4327, 0.4813, 0.3769], ["O", "2i", 0.0158, 0.1846, 0.8264], ["O", "2i", 0.2581, 0.3932, 0.7436], ["O", "2i", 0.378, 0.3369, 0.9064], ["N", "2i", 0.1087, 0.808, 0.426], ["N", "2i", 0.1077, 0.3303, 0.2837], ["N", "2i", 0.1793, 0.3449, 0.4719], ["N", "2i", 0.2172, 0.3046, 0.8262], ["N", "2i", 0.2891, 0.8604, 0.7947], ["N", "2i", 0.4425, 0.957, 0.6455]], "relaxed_in": "r²SCAN+rVV10", "starting_structure": "a measured one from the Crystallography Open Database"}, "values": {"filled_shells": {"C 2p": {"electrons_per_atom": 2.4, "centre_eV": -5.62, "lower_mark_eV": -9.3, "upper_mark_eV": -1.3}, "H 1s": {"electrons_per_atom": 0.6, "centre_eV": -6.49, "lower_mark_eV": -9.6, "upper_mark_eV": -3.6}, "O 2p": {"electrons_per_atom": 4.5, "centre_eV": -3.17, "lower_mark_eV": -8.3, "upper_mark_eV": -0.6}, "N 2p": {"electrons_per_atom": 3.1, "centre_eV": -5.34, "lower_mark_eV": -9.3, "upper_mark_eV": -1.4}}, "shares_within_0.3_eV_of_the_valence_band_top_percent": {"C 2p": 36, "N 2p": 35, "O 2p": 25, "H 1s": 2, "the rest": 1}, "shares_within_0.3_eV_of_the_conduction_band_bottom_percent": {"C 2p": 73, "N 2p": 21, "H 1s": 2, "the rest": 3}, "shares_of_the_highest_filled_state_percent": {"C 2p": 48, "N 2p": 47, "H 1s": 2, "O 2p": 1, "the rest": 1}, "shares_of_the_lowest_empty_state_percent": {"C 2p": 74, "N 2p": 20, "H 1s": 2, "the rest": 4}}, "ground_state": {"method": "r²SCAN+rVV10", "program": "our DFT code", "energy_above_hull_meV_per_atom": 353, "magnetic_order": "none"}, "run_times": {"this_property": ["Our DFT code, r²SCAN+rVV10 single point with density of states (50 atoms, 60 k-points, 495-point k-mesh for the density of states): 2.9 min on 16 vCPUs (Intel Xeon)."]}}